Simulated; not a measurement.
{"formula": "Sc4RuCu2Ga", "space_group": "R-3m", "property": "relaxed structure and formation energy", "method": {"name": "r²SCAN", "program": "dft", "known_error": "On alloys and other crystals with few anions or none in our tests, it missed measured formation enthalpies by 0.05 eV per atom and volumes by 1.5% on average. Its competing phases and elements may have used any of our builds. Put on one zero, their energies agreed within 0.13 meV per atom in nine of ten, but about one magnetic run in fifty ended in another state."}, "notes": ["A learned potential took the relaxation's first steps, and DFT finished it. No distortion of lower symmetry was looked for, except any that an order of spins or orbitals brings, so the crystal may be unstable against one.", "The hull is built from a list of measured and predicted phases of these elements, in the same method. Most of those were relaxed by a learned potential and then loosely by DFT, which in a few left the potential's cell as it was.", "In our tests the cohesive energies of 22 transition metals missed by 0.4 eV per atom on average, and a compound carries its elements' errors in proportion.", "The states at the Fermi level are averaged over about 0.1 eV.", "A label such as Sc1 counts that element's sites, in the structure's order.", "The formation energy is relative to hcp Sc (ferromagnetic in r²SCAN, unlike the real metal; the moments lower that metal by about 40 meV per Sc atom), hcp Ru, fcc Cu and α-Ga.", "Our list of phases has no other structure of this formula, so none was compared."], "values": {"formation_energy_eV_per_atom": -0.495, "energy_above_hull_meV_per_atom": 0, "cohesive_energy_eV_per_atom": 4.62, "band_gap_eV": 0.0, "states_at_fermi_level_per_eV_per_atom": 0.54, "unenhanced_sommerfeld_coefficient_mJ_per_K2_per_mol_of_atoms": 1.28, "density_g_per_cm3": 5.75, "volume_Å3_per_atom": 17.24, "magnetic_order": "none", "dimensions_of_bonding": 3, "is_polar": false, "nearest_neighbours_Å": {"Sc–Ru": 2.72, "Sc–Cu": 2.77, "Sc–Ga": 2.85}, "neighbours": {"Sc1": "1 Ru at 2.72 Å, 4 Cu (3 at 2.78 and 1 at 2.91 Å), 3 Ga at 2.85 Å and 6 Sc (3 at 3.24 and 3 at 3.38 Å)", "Sc2": "4 Cu (1 at 2.77 and 3 at 2.85 Å), 3 Ru at 2.79 Å, 1 Ga at 2.91 Å and 6 Sc (3 at 3.16 and 3 at 3.24 Å)", "Ru": "8 Sc (2 at 2.72 and 6 at 2.79 Å) and 6 Cu at 3.27 Å", "Cu": "8 Sc at 2.77 to 2.91 Å, 3 Ga at 3.24 Å and 3 Ru at 3.27 Å", "Ga": "8 Sc (6 at 2.85 and 2 at 2.91 Å) and 6 Cu at 3.24 Å"}, "lowest_mixture_of_other_formulas": [{"formula": "Sc4RuCu3", "space_group": "P4/mmm", "share_of_atoms": 0.333, "formation_energy_eV_per_atom": -0.379, "structure_is_from": "Alexandria"}, {"formula": "Sc2RuCu", "space_group": "P4/mmm", "share_of_atoms": 0.333, "formation_energy_eV_per_atom": -0.488, "structure_is_from": "OQMD"}, {"formula": "Sc3Ga2", "space_group": "I4/mcm", "share_of_atoms": 0.208, "formation_energy_eV_per_atom": -0.643, "structure_is_from": "the Materials Project"}, {"formula": "ScCuGa", "space_group": "Imm2", "share_of_atoms": 0.125, "formation_energy_eV_per_atom": -0.561, "structure_is_from": "Alexandria"}], "energy_above_that_mixture_meV_per_atom": -1}, "structure": {"cell": {"a": 4.596, "c": 22.612}, "sites": [["Sc", "6c", 0, 0, 0.1203], ["Sc", "6c", 0, 0, 0.3714], ["Ru", "3a", 0, 0, 0], ["Cu", "6c", 0, 0, 0.249], ["Ga", "3b", 0, 0, 0.5]], "relaxed_in": "r²SCAN", "before_relaxation": {"source": "a calculated one from the Alexandria database", "space_group": "R-3m", "cell": {"a": 4.627, "c": 22.749}, "sites": [["Sc", "6c", 0, 0, 0.1201], ["Sc", "6c", 0, 0, 0.3712], ["Ru", "3a", 0, 0, 0], ["Cu", "6c", 0, 0, 0.2479], ["Ga", "3b", 0, 0, 0.5]]}}, "notes_on_the_results": {"notes": ["The relaxed crystal is itself among the listed phases, one from Alexandria.", "No lower state came from starting with parallel or opposed spins."]}, "run_times": {"relaxation_and_ground_state": ["The learned potential PET-MAD, first guess at the structure, which DFT may not use (8 atoms): 12 s on 4 vCPUs (AMD EPYC).", "r²SCAN single point, 11 runs: from 6 s (8 atoms, 256 k-points, light settings) to 25 s (16 atoms, 128 k-points, spin-polarised, light settings) on 4 vCPUs (AMD EPYC), summing to 2.5 min.", "r²SCAN relaxation (8 atoms, 256 k-points, 5 steps): 11 s on 4 vCPUs (AMD EPYC).", "r²SCAN single point with band energies (8 atoms, 392 k-points, bands at 154 k-points): 16 s on 4 vCPUs (AMD EPYC).", "Together these used 12 vCPU-minutes."]}}